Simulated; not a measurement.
{"formula": "NiNbO4", "space_group": "I4_1md", "property": "dielectric response", "method": {"name": "r²SCAN+U (U = 2.4 eV on Ni) finite displacements for the vibrations and the Born charges, by forces and Berry phases, and HSE06 perturbation theory for the electronic permittivity, at 0 K, in its magnetic order", "program": "dft", "known_error": "In our tests of this method on magnetic insulators in which HSE06 gave a value, most of them with a U, the electronic permittivity was typically 5% from the measured one (12 crystals, whose mean errors reached 10%), and the static one typically 7% (15, many measured at room temperature, whose mean errors reached 21%)."}, "notes": ["Perturbation theory here doesn't take r²SCAN with spin, so the electronic permittivity is HSE06's, on the same structure.", "The indices and the reflectance, at normal incidence, hold well below the gap and above the vibrations, and the polarisability is by Clausius and Mossotti's relation. A single permittivity is a mean over directions, and the single index and the reflectance follow from the mean electronic permittivity. The principal indices are listed lowest first, and the birefringence is their spread.", "Tensors have x along a and y in the plane of a and b, and a Born tensor is that of the atom at its site's listed position, with a row for each direction of the field. An element's sites are numbered in the structure's order.", "The listed frequencies are harmonic, at Γ and transverse, with each degenerate set given once. Stability away from Γ wasn't calculated.", "The static permittivity is for a cell that keeps its shape, so it leaves out any part from a piezoelectric strain.", "The remaining notes are on the crystal's structure and ground state.", "In our tests on oxides, the gap in r²SCAN with a U missed measured ones by 0.5 eV on average, and was about as often too wide as too narrow.", "r²SCAN+U can choose the wrong magnetic order, or give one to a crystal that really has none."], "caution": "Some of these results are doubtful; see the notes after them.", "values": {"static_permittivity": 66.2, "electronic_permittivity": 7.16, "ionic_permittivity": 59.0, "refractive_index": 2.68, "principal_refractive_indices": [2.467, 2.467, 3.05], "birefringence": 0.583, "reflectance_below_the_gap": 0.208, "electronic_polarisability_Å3_per_formula_unit": 10.3, "static_permittivity_tensor": [[83.7, 0, 0], [0, 83.7, 0], [0, 0, 31.1]], "electronic_permittivity_tensor": [[6.09, 0, 0], [0, 6.09, 0], [0, 0, 9.3]], "born_charges_e": [{"site": "Ni", "mean": 1.99, "tensor": [[2.47, 0, 0], [0, 0.81, 0], [0, 0, 2.69]]}, {"site": "Nb", "mean": 7.77, "tensor": [[8.34, 0, 0], [0, 4.78, 0], [0, 0, 10.17]]}, {"site": "O1", "mean": -1.75, "tensor": [[-1.15, 0, 0], [0, -1.29, -0.25], [0, 1.37, -2.79]]}, {"site": "O2", "mean": -3.13, "tensor": [[-1.14, 0, 0], [0, -4.62, -0.38], [0, 0.22, -3.64]]}], "infrared_active_frequencies_cm-1": [86, 164, 234, 291, 299, 307, 390, 416, 471, 496, 528, 570, 574, 731], "permittivity_that_each_adds": [42.4, 4.81, 1.71, 0.13, 3.23, 1.09, 3.26, 0.06, 0.28, 0.01, 1.56, 0.03, 0.3, 0.19], "other_optical_frequencies_cm-1": [131, 157, 268, 271, 297, 395, 470, 495, 610, 814], "highest_polar_longitudinal_frequency_cm-1": 793}, "structure": {"cell": {"a": 6.622, "c": 5.869}, "sites": [["Ni", "4a", 0, 0, 0], ["Nb", "4a", 0, 0, 0.4952], ["O", "8b", 0, 0.1899, 0.2461], ["O", "8b", 0, 0.1967, 0.7572]], "relaxed_in": "r²SCAN+U (U = 2.4 eV on Ni)", "starting_structure": "a calculated one from the Alexandria database"}, "ground_state": {"method": "r²SCAN+U", "program": "dft", "energy_above_hull_meV_per_atom": 110, "magnetic_order": "ferromagnetic"}, "notes_on_the_results": {"notes": ["Of the 59.0 that the ions add to the mean permittivity, 42.4 comes from the vibration at 86 cm⁻¹ (kinetic energy 51% Nb, 27% O and 22% Ni) and 4.81 from that at 164 cm⁻¹ (44% O, 41% Nb and 14% Ni). The polar vibrations' mean frequency, weighted by what each adds and taken over inverse squares, is 99 cm⁻¹.", "The lowest optical vibration's kinetic energy is 51% Nb, 27% O and 22% Ni, and the highest one's 100% O.", "Where the gap without exact exchange is narrow or closed, as it is here, HSE06's electronic permittivity can be far off.", "For comparison, the crystal was relaxed again and calculated wholly in PBEsol, with a U of 6.2 eV on Ni. Its volume there is 0.4% larger. Its gap on the k-mesh is then 0.33 eV. That gives a mean electronic permittivity of 13.57 and a static one of 76.7, with the lowest vibration at 80 cm⁻¹. That relaxation, and any run in PBEsol with phonons or Berry phases, count in this record's times, but not in its values.", "The remaining notes are on the crystal's structure and ground state.", "Another structure of this formula, one built by analogy with a form of FeNbO₄, in space group C2/m, lies 5 meV per atom below the crystal."]}, "run_times": {"this_property": ["r²SCAN+U finite-difference Γ-point phonons with their ground state (12 atoms, 192 k-points, spin-polarised): 4.2 min on 16 vCPUs (Intel Xeon).", "r²SCAN+U single point with Berry-phase polarisation (12 atoms, 7×7×7 k-mesh, spin-polarised): 33 s on 4 vCPUs (Intel Xeon).", "r²SCAN+U single point with Berry-phase polarisation, 14 runs (12 atoms, 7×7×7 k-mesh, spin-polarised): 15 to 57 s each on 16 vCPUs (Intel Xeon), summing to 7.5 min.", "HSE06 single point (12 atoms, 4×4×4 k-mesh, spin-polarised): 86 s on 16 vCPUs (Intel Xeon).", "HSE06 DFPT permittivity and Born charges with their ground state (12 atoms, 4×4×4 k-mesh, further k-points of its own for the field's response, spin-polarised): 3.4 min on 32 vCPUs (Intel Xeon).", "PBEsol+U single point, 6 runs (12 atoms, spin-polarised): from 7 s (45 k-points, light settings) to 27 s (360 k-points) on 4 vCPUs (Intel Xeon), summing to 91 s.", "PBEsol+U search for the lowest filling of the orbitals, 2 runs (12 atoms, 3×3×3 k-mesh, spin-polarised, light settings): 7 to 21 s each on 4 vCPUs (Intel Xeon).", "PBEsol+U relaxation (12 atoms, 144 k-points, spin-polarised, 6 steps): 34 s on 4 vCPUs (Intel Xeon).", "PBEsol+U single point with band energies (12 atoms, 7×7×7 k-mesh, bands at 96 k-points, spin-polarised): 26 s on 16 vCPUs (Intel Xeon).", "PBEsol+U single point with band energies (12 atoms, 7×7×7 k-mesh, bands at 14 k-points, spin-polarised): 24 s on 4 vCPUs (Intel Xeon).", "PBEsol+U DFPT Γ-point phonons, permittivity and Born charges with their ground state (12 atoms, 7×7×7 k-mesh, further k-points of its own for the field's response, spin-polarised): 3.1 min on 16 vCPUs (Intel Xeon).", "PBEsol+U DFPT Γ-point phonons with their ground state (12 atoms, 11×11×11 k-mesh, spin-polarised): 5.3 min on 16 vCPUs (Intel Xeon).", "Together these used 7.9 vCPU-hours."]}}